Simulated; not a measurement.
{"formula": "Nb2BC", "space_group": "Cmcm", "property": "electric field gradients and quadrupole couplings", "method": {"name": "r²SCAN", "program": "dft", "known_error": "In our tests on 74 crystals, 83 quadrupole couplings of various elements lay typically 10% from the measured ones, and within 25% four times in five, though small ones can be far off."}, "notes": ["The gradients are for atoms at rest. Vzz is the tensor's principal value of largest size. A coupling is the size of eQVzz/h, for the isotope's tabulated quadrupole moment Q (Stone, IAEA, INDC(NDS)-0833, 2021). A site's number counts its element's sites in the structure's order."], "caution": "Some of these results are doubtful; see the notes after them.", "values": {"sites": {"Nb1": {"Vzz_1e21_V_per_m2": -6.79, "asymmetry": 0.18, "isotope": "93Nb", "quadrupole_coupling_size_MHz": 52.6, "highest_NQR_line_MHz": 8.74}, "Nb2": {"Vzz_1e21_V_per_m2": 0.67, "asymmetry": 0.2, "isotope": "93Nb", "quadrupole_coupling_size_MHz": 5.22, "highest_NQR_line_MHz": 0.867}, "B": {"Vzz_1e21_V_per_m2": -0.4, "asymmetry": 0.7, "Vzz_axis": "along a", "isotope": "11B", "quadrupole_coupling_size_MHz": 0.394, "highest_NQR_line_MHz": 0.212}, "C": {"Vzz_1e21_V_per_m2": -0.92, "asymmetry": 0.05}}}, "structure": {"cell": {"a": 3.223, "b": 18.186, "c": 3.143}, "sites": [["Nb", "4c", 0, 0.0718, 0.25], ["Nb", "4c", 0, 0.3077, 0.25], ["B", "4c", 0, 0.4744, 0.25], ["C", "4c", 0, 0.1894, 0.25]], "relaxed_in": "r²SCAN", "starting_structure": "a calculated one from the Alexandria database"}, "ground_state": {"method": "r²SCAN", "program": "dft", "energy_above_hull_meV_per_atom": 33, "magnetic_order": "none"}, "notes_on_the_results": {"notes": ["By Löwdin's projections, B's p orbital along the axis of Vzz holds 0.92 electrons, and the two across it 0.85 each on average. These counts move charge from anions to cations, so they compare only between sites with like neighbours, and to about 0.03 electron. In our tests an imbalance of under 0.2 electron followed the gradient poorly.", "At Nb1, Nb2 and C, a coarser mesh of k-points may change the gradient by up to a quarter, or by 0.04 × 10²¹ V/m² where it is small."]}, "run_times": {"this_property": ["r²SCAN single point with electric field gradients, 2 runs (8 atoms): 8 s (2,080 k-points) and 13 s (4,250 k-points) on 16 vCPUs (AMD EPYC).", "r²SCAN single point (8 atoms, 900 k-points): 19 s on 4 vCPUs (AMD EPYC).", "Together these used 6.9 vCPU-minutes."]}}